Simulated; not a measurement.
{"material": "amorphous Hf₀.₆La₀.₄O₁.₈ on GaN", "family": "amorphous insulators on GaN and silicon carbide", "design": {"channel": "GaN", "host": "Hf", "guest": "La", "share": 0.4, "nitrogen": 0}, "what": "one cell of amorphous Hf₀.₆La₀.₄O₁.₈", "formula": "Hf21La14O63", "method": "Quenched from the melt with the learned potential PET-MAD, which also gave the vibrations, and relaxed with its cell in r²SCAN (our DFT code). The gap with vibrations is from one snapshot, so its difference from the gap at rest is noisy. A gap is at Γ. It passes over one filled level for every 20 anions, and up to as many empty ones that are spread over fewer than ten atoms. The optical permittivity is from r²SCAN in VASP.", "check_against_measurements": {"summary": "Barriers for holes were compared with 18 photoemission values from three groups, mostly of simple oxides on GaN. A change of insulator within one group's values was 0.63 eV off, against 1.03 eV for predicting no change, but among the metal oxides alone it was hardly better than predicting no change. Barriers for electrons failed the same check (1.6 eV off, no better than no change), and oxynitrides, the interface's own dipole and the other properties are unchecked.", "properties": {"barrier for holes": {"bar": "missed, with an error in a change of 0.63 eV, where 0.5 was allowed and predicting no change gives 1.03", "least_change_taken_as_resolved": "0.65 eV"}}, "failed": {"barrier for electrons": "an error in a change of 1.63 eV, against a bar of 0.50 and 1.60 for predicting no change"}}, "known_limit": "Against 12 measured cases on GaN and SiC, ten of this method's conduction edges were within about 0.8 eV, as often high as low. MgO's was about 3 eV too low, and that of an oxide of Al and Ti 1.5 eV too high. So a change in the barrier for electrons between insulators was no better than predicting none.", "caveats": ["By our own rule, a cell is partly crystallised if its cations' strongest Bragg peak is over half a perfect crystal's. Glassy ones have 0.15 to 0.4 of it, and some lie between.", "The hybrid's gaps of these glasses can miss those of real films by about 2 eV either way. Silica's is 9.9 eV against a measured 8.9 (Afanas'ev and Stesmans, 2000), and MgO's barriers on GaN are 2.3 eV for holes and 0.1 for electrons, against a measured 1.2 and 2.8 (Supardan and colleagues, 2019)."], "quench_ps": 14.4, "partly_crystallised": false, "density_g_cm3": 7.614, "optical_permittivity_zz": 4.104, "gap_ev": {"r2scan": 4.402, "hse06": 5.449, "dielectric_dependent_pbe0": 6.141, "dielectric_dependent_pbe0_with_vibrations": 5.842}, "cations": {"Hf": {"anions_around": 5.81, "median_bond_angstrom": 2.073}, "La": {"anions_around": 7.0, "median_bond_angstrom": 2.478}}, "largest_force_left_ev_angstrom": 0.035, "structure_from_learned_potential": {"lattice_angstrom": [[11.309, 0.0, 0.0], [0.0, 11.309, 0.0], [0.0, 0.0, 11.309]], "sites_fractional": [["Hf", 0.9292, 0.2442, 0.6956], ["O", 0.1977, 0.2301, 0.3442], ["O", 0.1922, 0.6558, 0.4161], ["O", 0.5974, 0.8098, 0.5527], ["Hf", 0.3532, 0.1373, 0.3721], ["La", 0.6418, 0.2396, 0.5052], ["La", 0.0859, 0.0035, 0.5636], ["Hf", 0.674, 0.28, 0.9025], ["O", 0.4051, 0.8139, 0.3683], ["O", 0.7586, 0.424, 0.8277], ["O", 0.7755, 0.7666, 0.0884], ["Hf", 0.4483, 0.9053, 0.5183], ["O", 0.8846, 0.9171, 0.9223], ["O", 0.4596, 0.3421, 0.7065], ["O", 0.5451, 0.1622, 0.8425], ["La", 0.0947, 0.0883, 0.1964], ["Hf", 0.3956, 0.4259, 0.5423], ["O", 0.6021, 0.8705, 0.8329], ["Hf", 0.9675, 0.7958, 0.7826], ["La", 0.7111, 0.5839, 0.9659], ["O", 0.0199, 0.89, 0.1942], ["O", 0.5722, 0.4415, 0.5014], ["O", 0.0296, 0.6666, 0.1367], ["O", 0.2943, 0.0279, 0.2355], ["La", 0.8555, 0.7512, 0.4889], ["Hf", 0.9188, 0.5236, 0.1992], ["O", 0.8575, 0.3854, 0.2927], ["O", 0.9293, 0.471, 0.0291], ["La", 0.3915, 0.1845, 0.0162], ["Hf", 0.062, 0.3578, 0.0083], ["Hf", 0.4771, 0.7465, 0.8062], ["O", 0.7383, 0.5567, 0.1702], ["O", 0.7673, 0.126, 0.9173], ["O", 0.7653, 0.8469, 0.3312], ["Hf", 0.8708, 0.5349, 0.724], ["Hf", 0.3969, 0.8926, 0.1866], ["O", 0.5782, 0.865, 0.2016], ["Hf", 0.8204, 0.2257, 0.2051], ["O", 0.0029, 0.6523, 0.6751], ["O", 0.4813, 0.0284, 0.0812], ["Hf", 0.4305, 0.1683, 0.7059], ["O", 0.347, 0.8401, 0.0221], ["O", 0.1908, 0.4589, 0.9429], ["O", 0.9373, 0.4075, 0.6203], ["O", 0.3229, 0.5222, 0.1706], ["La", 0.3854, 0.4771, 0.8443], ["La", 0.2204, 0.6781, 0.6238], ["O", 0.9958, 0.2742, 0.86], ["O", 0.5262, 0.05, 0.6171], ["O", 0.0799, 0.4205, 0.2066], ["O", 0.0275, 0.1985, 0.5589], ["O", 0.4158, 0.6138, 0.5005], ["La", 0.0223, 0.3411, 0.4176], ["O", 0.3767, 0.8388, 0.6695], ["La", 0.2356, 0.9259, 0.8705], ["Hf", 0.9486, 0.8101, 0.0597], ["O", 0.5173, 0.6386, 0.9447], ["O", 0.3108, 0.445, 0.3856], ["O", 0.7567, 0.6083, 0.6265], ["O", 0.2546, 0.7542, 0.2165], ["O", 0.5231, 0.609, 0.7123], ["O", 0.0406, 0.8546, 0.4356], ["O", 0.2036, 0.2593, 0.0876], ["O", 0.2943, 0.0247, 0.5002], ["O", 0.666, 0.2312, 0.3056], ["Hf", 0.6718, 0.713, 0.2453], ["O", 0.7368, 0.0511, 0.4802], ["Hf", 0.2555, 0.3693, 0.2281], ["Hf", 0.0886, 0.7473, 0.3034], ["O", 0.9569, 0.6285, 0.345], ["Hf", 0.5939, 0.623, 0.5436], ["O", 0.5199, 0.3588, 0.9794], ["Hf", 0.6786, 0.9992, 0.324], ["O", 0.4098, 0.2673, 0.2267], ["O", 0.8713, 0.872, 0.6568], ["O", 0.1004, 0.0296, 0.9879], ["La", 0.7138, 0.995, 0.6944], ["O", 0.7197, 0.3123, 0.0731], ["O", 0.2771, 0.4852, 0.6586], ["La", 0.2262, 0.6538, 0.0299], ["O", 0.5182, 0.6191, 0.2496], ["O", 0.3051, 0.1195, 0.8139], ["O", 0.7573, 0.2131, 0.6816], ["O", 0.9509, 0.1734, 0.3172], ["O", 0.7627, 0.0542, 0.1775], ["O", 0.0772, 0.7821, 0.9336], ["O", 0.8627, 0.665, 0.8576], ["Hf", 0.9487, 0.0939, 0.9238], ["O", 0.9565, 0.2047, 0.0761], ["O", 0.121, 0.8617, 0.7101], ["Hf", 0.3524, 0.6335, 0.3279], ["O", 0.5056, 0.0324, 0.375], ["O", 0.9685, 0.0732, 0.7487], ["La", 0.662, 0.9531, 0.0144], ["O", 0.7012, 0.6381, 0.4019], ["O", 0.4141, 0.2428, 0.5104], ["La", 0.5744, 0.4061, 0.2031], ["O", 0.3047, 0.684, 0.8304]]}, "structure_after_r2scan": {"lattice_angstrom": [[10.924, -0.222, -0.089], [-0.222, 11.553, -0.184], [-0.089, -0.184, 11.587]], "sites_fractional": [["Hf", 0.9344, 0.2499, 0.703], ["O", 0.202, 0.2121, 0.3354], ["O", 0.2012, 0.6834, 0.4166], ["O", 0.6059, 0.7986, 0.5604], ["Hf", 0.3441, 0.116, 0.3855], ["La", 0.6363, 0.2176, 0.5094], ["La", 0.0923, 0.004, 0.5918], ["Hf", 0.6765, 0.27, 0.8799], ["O", 0.4296, 0.8223, 0.3661], ["O", 0.779, 0.413, 0.8238], ["O", 0.77, 0.7726, 0.0844], ["Hf", 0.4616, 0.9035, 0.5212], ["O", 0.8873, 0.9136, 0.9242], ["O", 0.4276, 0.3362, 0.7], ["O", 0.5191, 0.1689, 0.843], ["La", 0.0958, 0.0946, 0.1888], ["Hf", 0.3787, 0.4156, 0.5407], ["O", 0.5892, 0.8847, 0.8262], ["Hf", 0.9647, 0.787, 0.7921], ["La", 0.7063, 0.5563, 0.9702], ["O", 0.0226, 0.896, 0.197], ["O", 0.5707, 0.4279, 0.4927], ["O", 0.0253, 0.6727, 0.1402], ["O", 0.2945, 0.0258, 0.237], ["La", 0.8505, 0.7555, 0.4916], ["Hf", 0.9283, 0.5226, 0.204], ["O", 0.833, 0.3897, 0.2839], ["O", 0.9302, 0.4632, 0.0373], ["La", 0.4469, 0.2255, 0.0581], ["Hf", 0.069, 0.357, 0.0169], ["Hf", 0.4822, 0.7426, 0.791], ["O", 0.7486, 0.5691, 0.1726], ["O", 0.7626, 0.1116, 0.9037], ["O", 0.7664, 0.8501, 0.3368], ["Hf", 0.868, 0.5307, 0.7174], ["Hf", 0.4012, 0.9017, 0.1825], ["O", 0.5865, 0.8823, 0.1999], ["Hf", 0.8128, 0.2244, 0.1927], ["O", 0.0039, 0.6496, 0.6802], ["O", 0.4771, 0.0398, 0.0799], ["Hf", 0.4137, 0.1628, 0.6988], ["O", 0.3593, 0.8368, 0.0255], ["O", 0.195, 0.4662, 0.9524], ["O", 0.9384, 0.4017, 0.6202], ["O", 0.2896, 0.5371, 0.2038], ["La", 0.3815, 0.4802, 0.8349], ["La", 0.2141, 0.6783, 0.6219], ["O", 0.0108, 0.2692, 0.8634], ["O", 0.5266, 0.0515, 0.619], ["O", 0.0715, 0.4064, 0.2114], ["O", 0.0326, 0.1967, 0.5702], ["O", 0.418, 0.5853, 0.468], ["La", 0.0271, 0.3282, 0.4243], ["O", 0.3788, 0.8249, 0.651], ["La", 0.2495, 0.9289, 0.8778], ["Hf", 0.9503, 0.8124, 0.0633], ["O", 0.5302, 0.6429, 0.9206], ["O", 0.2438, 0.4118, 0.4204], ["O", 0.7573, 0.5919, 0.6085], ["O", 0.2555, 0.7732, 0.217], ["O", 0.5075, 0.6002, 0.693], ["O", 0.0363, 0.8609, 0.4445], ["O", 0.2239, 0.2718, 0.0942], ["O", 0.2937, 0.0035, 0.4978], ["O", 0.6797, 0.203, 0.3156], ["Hf", 0.6744, 0.7282, 0.2348], ["O", 0.7433, 0.0438, 0.4876], ["Hf", 0.2583, 0.3732, 0.2463], ["Hf", 0.0867, 0.7633, 0.3096], ["O", 0.9577, 0.6373, 0.3463], ["Hf", 0.5901, 0.6185, 0.5402], ["O", 0.5472, 0.3873, 0.9336], ["Hf", 0.6898, 0.0076, 0.322], ["O", 0.4354, 0.3237, 0.2399], ["O", 0.8712, 0.8603, 0.6673], ["O", 0.1078, 0.0326, 0.982], ["La", 0.7246, 0.9956, 0.7022], ["O", 0.6887, 0.2709, 0.0617], ["O", 0.2707, 0.4932, 0.6534], ["La", 0.2286, 0.6596, 0.0343], ["O", 0.5127, 0.6398, 0.2221], ["O", 0.2634, 0.0874, 0.7455], ["O", 0.7495, 0.2157, 0.6949], ["O", 0.9486, 0.183, 0.3057], ["O", 0.7748, 0.0491, 0.1721], ["O", 0.0797, 0.7798, 0.9413], ["O", 0.8502, 0.6546, 0.8512], ["Hf", 0.9513, 0.0923, 0.9192], ["O", 0.9551, 0.2038, 0.068], ["O", 0.1216, 0.859, 0.726], ["Hf", 0.356, 0.6596, 0.3222], ["O", 0.5131, 0.0406, 0.3813], ["O", 0.9505, 0.0759, 0.7458], ["La", 0.6597, 0.9506, 0.0111], ["O", 0.6819, 0.6332, 0.3872], ["O", 0.4067, 0.2328, 0.5119], ["La", 0.6182, 0.445, 0.2897], ["O", 0.3073, 0.6952, 0.829]]}, "run_times": ["r²SCAN and HSE06 on the channel's crystal in our DFT code (4 atoms): 11 s on 16 vCPUs (Intel Xeon).", "melt, quench and vibrations of the glass with PET-MAD, 6 runs (98 atoms): 1,473 to 1,861 s each on 4 vCPUs (AMD EPYC).", "r²SCAN relaxation of the glass in our DFT code, 6 runs (98 atoms): 194 to 507 s each on 16 vCPUs (AMD EPYC, Intel Xeon).", "levels of the glass in our DFT code, once with HSE06 and twice with dielectric-dependent PBE0, 6 runs (98 atoms): 481 to 1,260 s each on 16 vCPUs (AMD EPYC, Intel Xeon).", "melt and quench of the insulator on the channel with PET-MAD, 10 runs (275 atoms): 713 to 2,012 s each on 16 vCPUs (AMD EPYC, Intel Xeon).", "r²SCAN relaxation of the stack in our DFT code, 10 runs (365 atoms): 446 to 1,000 s each on 16 vCPUs (AMD EPYC, Intel Xeon)."]}